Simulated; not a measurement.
{"formula": "RuAsS", "space_group": "P2_1/c", "property": "surface energy and band edges", "of": {"face": "(0 0 1)", "termination": "As, with S at 0.32 Å beneath it as cut"}, "method": {"name": "r²SCAN on a slab, with HSE06 for the band edges that are marked so", "program": "dft", "known_error": "In our tests on ten faces, ionisation energies were on average 0.4 eV off in HSE06 and 0.8 in r²SCAN, and up to 1.1 and 1.7 too low (MgO), and seven faces' affinities 0.3 and 0.4 eV off on average, and up to 0.9 and 1.2; the surface energy is untested."}, "notes": ["The band edges given are the crystal's own.", "The surface stress is rough: in our test on one face of a metal, it went from 0.8 to 1.9 N/m with the mesh and the thickness.", "The cut breaks 5.7 Ru–As (2.49 Å), 5.7 Ru–S (2.33 Å) and 2.9 Ru–Ru (2.82 Å) bonds per nm², for the two new faces together.", "The slab is bare and stoichiometric. A learned potential (PET-OMat) chose its cut and starting positions, from which r²SCAN relaxed it, with its middle held. A reconstruction may have been missed."], "caution": "Some of these results are doubtful; see the notes after them.", "structure": {"cell": {"a": 5.924, "b": 5.91, "c": 5.97, "beta": 111.15}, "sites": [["Ru", "4e", 0.216, 0.0052, 0.2036], ["As", "4e", 0.35, 0.6259, 0.1283], ["S", "4e", 0.1573, 0.126, 0.815]], "relaxed_in": "r²SCAN", "starting_structure": "a calculated one from the Materials Project", "slab": {"atoms": 36, "thickness_A": 16.7, "surface_cell": {"a": 5.91, "b": 5.92, "gamma": 90.0}}}, "values": {"surface_energy_J_per_m2": 1.26, "ionisation_energy_eV": 5.42, "electron_affinity_eV": 4.4, "ionisation_energy_hse06_eV": 5.76, "electron_affinity_hse06_eV": 4.19, "work_function_eV": 5.02, "gap_at_face_eV": 0.0, "tensile_surface_stress_averaged_over_directions_N_per_m": -0.9, "outer_atoms_move_out_from_slab_middle_A": {"As": -0.24}}, "ground_state": {"method": "r²SCAN", "program": "dft", "energy_above_hull_meV_per_atom": 0, "magnetic_order": "none"}, "notes_on_the_results": {"notes": ["The face has states of its own at the Fermi level. Moments or a larger reconstruction could open a gap and lower the energy.", "The band edges in HSE06 rest on its gap for the crystal, of 1.56 eV. In our tests on eight semiconductors of Ru or Ir, HSE06's gaps were 0.3 eV wider than measured on average, and r²SCAN's were the nearer in six.", "HSE06 was run on a mesh that is coarse for a slab with no gap, so its band edges are less sure.", "The remaining notes are on the crystal's structure and ground state.", "At its size, the gap in r²SCAN is typically 20 to 40% too narrow, by our tests, and can be under half the real one."]}, "run_times": {"this_property": ["The learned potential PET-OMat, first guess at the structure, which DFT may not use (12 atoms): 8 s on 4 vCPUs (AMD EPYC).", "The learned potential PET-OMat, screening and relaxations of candidate slabs, 3 runs (at most 128 atoms): from 43 s (1 face) to 2.9 min (14 faces) on 16 vCPUs, summing to 4.6 min.", "r²SCAN relaxation in a fixed cell, 8 runs (cell with vacuum): from 11 s (24 atoms, 9 k-points, 7 steps) to 69 s (36 atoms, 49 k-points, 7 steps) on 16 vCPUs (AMD EPYC), summing to 3.9 min.", "r²SCAN single point, 8 runs: from 10 s (24 atoms, 16 k-points, cell with vacuum) to 75 s (36 atoms, 100 k-points, cell with vacuum) on 16 vCPUs (AMD EPYC), summing to 5.3 min.", "r²SCAN single point, 4 runs: from 14 s (24 atoms, 9 k-points, cell with vacuum) to 44 s (24 atoms, 25 k-points, cell with vacuum) on 4 vCPUs (AMD EPYC), summing to 88 s.", "HSE06 single point with band energies (12 atoms, 80 k-points, bands at 5 k-points): 30 s on 16 vCPUs (AMD EPYC).", "r²SCAN single point with band energies, 2 runs (12 atoms, bands at 1 k-point): 8 s (36 k-points) and 10 s (80 k-points) on 4 vCPUs (AMD EPYC).", "r²SCAN single point with band energies (36 atoms, 25 k-points, bands at 38 k-points, cell with vacuum): 58 s on 16 vCPUs (AMD EPYC).", "HSE06 single point, 3 runs (24 atoms, cell with vacuum): from 44 s (9 k-points) to 62 s (16 k-points) on 16 vCPUs (AMD EPYC), summing to 2.8 min.", "Together these used 4.9 vCPU-hours.", "These runs were for 3 cuts of its faces together."]}}